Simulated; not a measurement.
{"material": "amorphous SiO₂/largely crystalline HfO₂ with an oxide layer of 75% Sr and 25% Lu", "family": "dipole layers between amorphous silica and largely crystalline hafnia", "design": {"dopant": "Sr", "codopant": "Lu", "share": 25}, "added_cations_1e14_per_cm2": {"Lu": 1.81, "Sr": 5.44}, "method": "Learned potentials made this structure. NEP89 quenched the two films, and PET-MAD relaxed them, and then, with every mass set to 25 u, melted the middle of the stack at 5000 K, held it at 3200 K for 4.5 ps, cooled it to 1400 K in 9 ps and then to 100 K, and relaxed it. r²SCAN at 500 eV (PAW, Γ point, dipole correction) then relaxed it for up to 12 steps, towards 0.12 eV/Å. Atoms tagged 0 stayed where the potentials put them, and those tagged 2 moved as one body. The undoped stacks' and crystalline oxides' values were calculated beforehand in the DFT code, with the same PAW files. A threshold shift is the vacuum step of a blank, which is the same stack with a layer of HfO₂, less this stack's.", "check_against_measurements": "This method missed its check: for six elements, differences between mean shifts were 0.32 V off, where 0.25 was allowed and predicting no change gives 0.44. That supports a large change's direction, and not its size. The other quantities are unchecked. No measured shift was compared for Lu. Measured with Sr alone, in other stacks: the most negative of five caps of unknown dose (Kirsch et al., Applied Physics Letters, 2008), whose shifts were 0.25 to 0.6 V in size (Sivasubramani et al., VLSI Symposium 2007).", "limits": "There is no silicon channel, gate metal or fixed charge, and the layer was put at the interface by hand. The potentials have no explicit long-range electrostatics. PET-MAD's energies favour large dipoles more than r²SCAN's do, so it probably exaggerates differences between layers. The slab's free faces can set its gap. The melt's height is fixed by an assumed volume for each oxide, which the added thickness mostly repeats.", "note": "This is one small glass. Its step scatters from glass to glass by 0.6 to 1.2 V, depending on the layer, so only the mean of many is a prediction. A state's shares are as the DFT code divides it among the atoms, and another division would give other shares.", "zero_of_the_shifts": "The blank only adds HfO₂ to HfO₂, which should shift nothing, yet its vacuum step lies 0.26 ± 0.05 V from that of the stack with no layer, for an unknown cause. So the zero of these shifts is unsure by about that much, and those from the blank were mostly more negative than the measured ones.", "threshold_shift_of_all_cells_V": {"mean": -1.041, "standard_error": 0.085, "cells": 128, "mean_from_the_stack_with_no_layer": -0.776}, "r2SCAN": {"vacuum_step_hafnia_less_silica_eV": 1.076, "slab_gap_eV": 2.652, "highest_filled_state_shares": {"O": 0.92, "Si": 0.0, "Hf": 0.04, "Lu": 0.03, "Sr": 0.01}, "lowest_empty_state_shares": {"O": 0.61, "Si": 0.37, "Hf": 0.0, "Lu": 0.0, "Sr": 0.01}, "threshold_shift_V": -2.694, "largest_force_left_eV_per_angstrom": 0.105, "dopants": {"Lu": {"effective_coordination_number": 5.74, "oxygen_bond_angstrom": 2.245, "share_of_its_oxygens_on_Si": 0.31, "share_of_its_oxygens_on_Hf": 0.77}, "Sr": {"effective_coordination_number": 4.85, "oxygen_bond_angstrom": 2.489, "share_of_its_oxygens_on_Si": 0.64, "share_of_its_oxygens_on_Hf": 0.36}}, "Si_O_Si_bridges": 43, "oxygens_on_one_Si": 10, "O_O_bonds": 0}, "structure_from_the_learned_potentials": {"cell_angstrom": [10.5, 10.5, 29.0], "elements": "O O O O O O Si Si O Si Si O Si Si O O O Si O O O O O Si O Si O O O O O O Si O O Si Si Si O Si O O O O Si O O O Si O O Si Si Si O Si O O O Si O Si O O O Si O O O Si O O O Hf O Hf O O Hf O O O O O Hf Hf O O O O O O Hf O Hf O O O O Hf O O O O O O Hf Hf Hf Hf O O Hf O O O Hf Hf O O O Hf O O O Hf Hf Hf O Hf O O O Hf Hf O O Hf O O O O O Hf O Lu O Sr O O Lu Sr Sr O Sr Sr O O O O Sr", "tags": "01001011010111000000111110000110010111011001010100001110001000111111111121122112221212221211211211112221111212112222212221212222212112111211211111111111111111111", "positions_angstrom": [[6.141, 8.973, 7.309], [1.944, 4.784, 13.069], [9.391, 1.949, 9.069], [10.166, 5.298, 6.263], [0.902, 7.794, 9.917], [6.963, 2.756, 8.422], [8.366, 3.206, 9.185], [4.224, 1.904, 14.435], [1.742, 6.793, 5.491], [4.849, 8.692, 10.292], [8.683, 5.002, 6.869], [1.68, 5.059, 15.76], [8.635, 3.558, 12.304], [3.364, 0.606, 11.599], [5.403, 3.307, 6.464], [3.148, 7.397, 7.668], [1.824, 9.548, 7.992], [3.17, 6.574, 6.263], [3.683, 3.306, 8.442], [4.172, 9.455, 9.058], [6.477, 8.657, 10.347], [8.146, 4.852, 13.008], [8.956, 7.48, 10.893], [3.503, 3.256, 10.067], [4.37, 7.113, 10.395], [0.199, 6.823, 6.014], [8.494, 9.266, 6.585], [4.538, 7.1, 5.535], [6.724, 8.22, 5.014], [3.978, 1.731, 10.496], [3.369, 3.253, 14.678], [7.877, 6.436, 6.648], [0.592, 8.653, 8.579], [2.043, 3.562, 10.716], [10.077, 9.801, 9.063], [9.069, 0.404, 9.55], [0.065, 7.206, 11.202], [7.411, 8.993, 13.791], [7.638, 0.006, 8.823], [7.371, 7.47, 11.132], [6.828, 8.355, 15.122], [3.407, 5.007, 6.515], [8.854, 4.558, 8.443], [0.336, 5.586, 11.117], [5.357, 8.448, 5.952], [10.303, 3.297, 12.21], [4.016, 9.436, 6.294], [3.91, 0.786, 15.519], [8.147, 7.855, 5.803], [7.968, 3.675, 6.184], [6.979, 1.038, 6.476], [7.304, 10.127, 7.297], [2.713, 4.741, 14.556], [5.244, 5.73, 9.949], [8.09, 2.175, 13.053], [4.506, 4.257, 7.43], [0.11, 7.644, 7.415], [5.345, 5.358, 8.344], [8.985, 9.216, 13.672], [3.329, 9.028, 7.743], [9.567, 7.525, 5.035], [6.842, 2.643, 6.812], [8.004, 3.362, 10.762], [8.025, 1.151, 15.53], [4.356, 9.688, 11.521], [7.199, 1.415, 14.238], [4.527, 4.432, 10.641], [6.727, 10.497, 13.444], [6.704, 6.082, 10.557], [1.046, 4.314, 11.8], [0.65, 7.784, 12.574], [3.902, 1.299, 12.955], [10.368, 3.521, 23.984], [1.501, 6.407, 19.812], [4.322, 5.444, 17.762], [10.366, 10.212, 22.459], [5.117, 9.094, 22.172], [7.065, 5.29, 20.258], [5.124, 5.796, 19.604], [5.116, 6.372, 21.972], [5.117, 3.842, 22.162], [6.864, 3.522, 23.982], [5.172, 0.403, 18.47], [8.616, 9.097, 22.166], [4.442, 9.06, 19.131], [6.866, 4.96, 22.452], [10.369, 6.328, 23.924], [10.364, 1.078, 23.936], [7.525, 2.437, 19.574], [1.616, 9.092, 22.167], [10.402, 7.633, 20.0], [2.013, 2.224, 17.941], [1.616, 7.62, 23.556], [3.213, 10.162, 20.31], [5.455, 1.734, 19.894], [8.617, 3.847, 22.17], [0.016, 10.322, 20.314], [1.493, 10.206, 18.007], [5.82, 2.291, 14.372], [8.392, 7.043, 19.933], [5.124, 1.121, 21.975], [8.616, 6.374, 21.97], [3.363, 8.768, 23.986], [6.796, 0.094, 20.435], [3.24, 7.392, 19.39], [2.209, 8.279, 15.225], [10.297, 9.025, 18.4], [1.616, 2.373, 23.561], [8.996, 3.862, 19.322], [5.116, 7.621, 23.559], [8.853, 6.025, 18.308], [9.538, 3.815, 17.381], [10.369, 4.958, 22.453], [3.367, 6.325, 23.928], [1.621, 6.369, 21.97], [10.365, 8.769, 23.983], [3.366, 10.206, 22.458], [10.437, 5.578, 16.973], [6.866, 6.328, 23.927], [6.867, 8.77, 23.985], [8.618, 1.126, 21.975], [1.672, 1.102, 19.679], [1.618, 3.84, 22.166], [9.654, 6.29, 15.328], [3.368, 3.519, 23.983], [3.367, 4.958, 22.453], [8.616, 7.624, 23.554], [5.118, 2.374, 23.557], [3.369, 1.077, 23.927], [8.668, 0.727, 19.87], [1.612, 1.12, 21.978], [8.369, 8.887, 19.213], [3.335, 2.258, 20.098], [6.867, 10.212, 22.46], [2.5, 10.052, 16.214], [10.252, 5.07, 20.389], [3.911, 8.791, 17.209], [8.617, 2.374, 23.561], [5.96, 7.645, 19.302], [10.229, 2.317, 19.716], [6.871, 1.079, 23.935], [1.87, 0.226, 11.502], [3.291, 5.032, 20.34], [3.173, 3.703, 18.653], [3.8, 5.934, 14.612], [3.011, 6.828, 16.82], [9.513, 8.742, 16.635], [10.342, 1.733, 16.568], [1.568, 4.979, 18.387], [1.01, 7.288, 17.702], [10.462, 8.253, 14.88], [7.292, 5.962, 14.896], [10.439, 0.527, 12.818], [9.2, 0.399, 18.02], [6.512, 1.02, 11.151], [3.032, 7.643, 13.061], [8.77, 0.373, 11.09], [0.959, 0.095, 15.059], [5.206, 3.591, 19.081], [6.97, 7.8, 12.672], [7.23, 9.76, 17.08]]}, "structure_after_r2SCAN": {"cell_angstrom": [10.5, 10.5, 29.0], "elements": "O O O O O O Si Si O Si Si O Si Si O O O Si O O O O O Si O Si O O O O O O Si O O Si Si Si O Si O O O O Si O O O Si O O Si Si Si O Si O O O Si O Si O O O Si O O O Si O O O Hf O Hf O O Hf O O O O O Hf Hf O O O O O O Hf O Hf O O O O Hf O O O O O O Hf Hf Hf Hf O O Hf O O O Hf Hf O O O Hf O O O Hf Hf Hf O Hf O O O Hf Hf O O Hf O O O O O Hf O Lu O Sr O O Lu Sr Sr O Sr Sr O O O O Sr", "tags": "01001011010111000000111110000110010111011001010100001110001000111111111121122112221212221211211211112221111212112222212221212222212112111211211111111111111111111", "positions_angstrom": [[6.141, 8.973, 7.309], [1.989, 4.604, 13.034], [9.391, 1.949, 9.069], [10.166, 5.298, 6.263], [0.901, 7.768, 9.893], [6.963, 2.756, 8.422], [8.362, 3.204, 9.2], [4.338, 1.709, 14.45], [1.742, 6.793, 5.491], [4.895, 8.653, 10.257], [8.683, 5.002, 6.869], [1.734, 4.807, 15.709], [8.609, 3.526, 12.327], [3.473, 0.574, 11.639], [5.403, 3.307, 6.464], [3.148, 7.397, 7.668], [1.824, 9.548, 7.992], [3.17, 6.574, 6.263], [3.683, 3.306, 8.442], [4.172, 9.455, 9.058], [6.518, 8.558, 10.212], [8.114, 4.809, 13.045], [8.987, 7.392, 10.886], [3.494, 3.208, 10.064], [4.383, 7.082, 10.366], [0.199, 6.823, 6.014], [8.494, 9.266, 6.585], [4.538, 7.1, 5.535], [6.724, 8.22, 5.014], [3.969, 1.683, 10.459], [3.39, 3.001, 14.638], [7.877, 6.436, 6.648], [0.592, 8.653, 8.579], [2.012, 3.48, 10.661], [10.077, 9.801, 9.063], [9.069, 0.405, 9.566], [0.105, 7.132, 11.191], [7.438, 8.829, 13.768], [7.638, 0.006, 8.823], [7.391, 7.406, 11.081], [6.841, 8.158, 15.075], [3.407, 5.007, 6.515], [8.854, 4.558, 8.443], [0.384, 5.518, 11.083], [5.357, 8.448, 5.952], [10.268, 3.25, 12.2], [4.016, 9.436, 6.294], [3.926, 0.478, 15.361], [8.147, 7.855, 5.803], [7.968, 3.675, 6.184], [6.979, 1.038, 6.476], [7.304, 10.127, 7.297], [2.774, 4.513, 14.521], [5.244, 5.691, 9.962], [8.007, 2.139, 13.021], [4.506, 4.257, 7.43], [0.11, 7.644, 7.415], [5.345, 5.358, 8.344], [9.02, 8.955, 13.648], [3.329, 9.028, 7.743], [9.567, 7.525, 5.035], [6.842, 2.643, 6.812], [7.994, 3.353, 10.766], [8.294, 0.991, 15.429], [4.446, 9.658, 11.48], [7.296, 1.295, 14.276], [4.508, 4.397, 10.635], [6.821, 10.382, 13.483], [6.718, 6.006, 10.54], [1.041, 4.22, 11.781], [0.736, 7.688, 12.547], [4.266, 1.278, 12.867], [10.454, 3.15, 23.921], [1.564, 6.094, 19.793], [4.447, 5.125, 17.713], [10.452, 9.841, 22.396], [5.202, 8.722, 22.109], [7.18, 4.904, 20.196], [5.239, 5.413, 19.568], [5.202, 6.0, 21.909], [5.203, 3.471, 22.099], [6.95, 3.151, 23.919], [5.248, 0.081, 18.388], [8.702, 8.726, 22.103], [4.577, 8.717, 19.116], [6.952, 4.589, 22.39], [10.454, 5.957, 23.861], [10.45, 0.707, 23.873], [7.58, 2.081, 19.541], [1.701, 8.721, 22.104], [10.438, 7.3, 19.966], [2.106, 1.91, 17.9], [1.701, 7.248, 23.493], [3.333, 9.825, 20.248], [5.519, 1.38, 19.854], [8.703, 3.476, 22.107], [0.097, 9.978, 20.251], [1.557, 9.895, 17.972], [5.918, 2.106, 14.625], [8.41, 6.761, 19.885], [5.21, 0.75, 21.912], [8.702, 6.003, 21.907], [3.449, 8.397, 23.923], [6.835, -0.284, 20.361], [3.321, 7.077, 19.321], [2.276, 7.971, 15.253], [10.354, 8.708, 18.362], [1.702, 2.002, 23.498], [9.049, 3.524, 19.328], [5.201, 7.25, 23.496], [8.881, 5.786, 18.243], [9.6, 3.541, 17.389], [10.454, 4.587, 22.39], [3.453, 5.954, 23.865], [1.706, 5.998, 21.907], [10.45, 8.398, 23.92], [3.452, 9.835, 22.395], [10.5, 5.3, 16.972], [6.951, 5.957, 23.864], [6.952, 8.399, 23.922], [8.703, 0.755, 21.912], [1.744, 0.774, 19.652], [1.704, 3.469, 22.103], [9.749, 6.013, 15.313], [3.453, 3.148, 23.92], [3.453, 4.587, 22.39], [8.701, 7.253, 23.492], [5.204, 2.003, 23.494], [3.455, 0.706, 23.864], [8.726, 0.373, 19.822], [1.698, 0.748, 21.915], [8.433, 8.614, 19.156], [3.412, 1.925, 20.054], [6.952, 9.841, 22.397], [2.591, 9.744, 16.218], [10.382, 4.709, 20.304], [4.008, 8.484, 17.192], [8.702, 2.003, 23.498], [6.101, 7.263, 19.293], [10.296, 1.979, 19.68], [6.956, 0.708, 23.872], [1.97, 0.232, 11.724], [3.379, 4.696, 20.277], [3.274, 3.384, 18.607], [3.888, 5.669, 14.556], [3.062, 6.517, 16.896], [9.523, 8.455, 16.595], [10.497, 1.482, 16.606], [1.717, 4.738, 18.29], [1.038, 7.009, 17.682], [10.533, 8.006, 14.878], [7.366, 5.754, 15.117], [10.43, 0.34, 12.928], [9.285, 0.118, 17.968], [6.522, 0.998, 11.241], [3.149, 7.45, 13.124], [8.791, 0.352, 11.105], [1.017, -0.243, 15.073], [5.291, 3.248, 19.031], [6.903, 7.797, 12.565], [7.327, 9.577, 17.021]]}, "run_times": ["melt and quench of 2 cells with the learned potential PET-MAD, 64 runs (161 atoms): 2,335 to 5,266 s each on 4 vCPUs (AMD EPYC, Intel Xeon).", "r²SCAN relaxation, 128 runs (161 atoms): 110 to 1,275 s each on 16 vCPUs (AMD EPYC, Intel Xeon).", "HSE06 single point, 4 runs (161 atoms): 382 to 676 s each on 16 vCPUs (AMD EPYC)."]}